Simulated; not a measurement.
{"formula": "Li2MgIrO4", "space_group": "P2/m", "property": "magnetic ordering temperature, exchange couplings and magnons", "method": {"name": "r²SCAN linear response, with a classical Monte Carlo", "program": "The DFT code and UppASD 6.0.2"}, "notes": ["These values belong to the calculated collinear order, which may well not be the real one, and another order would have others.", "The spins are turned slightly, with all the electrons free to relax, and the energy is mapped on E = −Σ J e·e over pairs of unit vectors, so a positive J favours parallel spins.", "The Curie–Weiss temperature is much rougher than an ordering temperature, and can have the wrong sign where couplings compete.", "A coupling's neighbours are the number of such pairs that an atom of its first site has, on average.", "An element's sites are numbered as they come in the structure.", "The values leave out spin–orbit coupling.", "The remaining notes are on the crystal's structure and ground state.", "Without a U, r²SCAN can turn an insulating oxide or halide with moments into a metal.", "The magnetic orders were compared without spin–orbit coupling, which is strong on Ir, and can change which is lowest.", "r²SCAN can give a metal moments that are too large, or that the real one lacks, and can choose the wrong order."], "caution": "Some of these results are doubtful; see the notes after them.", "values": {"curie_temperature_K": 83, "mean_field_temperature_K": 166, "curie_weiss_temperature_K": 166, "model_keeps_the_order": true, "magnon_bandwidth_meV": 195, "spin_wave_stiffness_meV_Å2": 134, "exchange_stiffness_pJ_per_m": 0.72, "mean_spins_with_what_they_induce_μB": {"Ir": 0.99}, "chief_couplings": [{"pair": "Ir–Ir", "distance_Å": 3.06, "neighbours": 2, "J_meV": 19.3}, {"pair": "Ir–Ir", "distance_Å": 5.07, "neighbours": 2, "J_meV": 3.7}, {"pair": "Ir–Ir", "distance_Å": 5.9, "neighbours": 6, "J_meV": 0.8}, {"pair": "Ir–Ir", "distance_Å": 6.13, "neighbours": 2, "J_meV": -3.8}]}, "structure": {"cell": {"a": 5.047, "b": 3.064, "c": 5.073, "beta": 108.69}, "sites": [["Li", "1a", 0, 0, 0], ["Li", "1f", 0, 0.5, 0.5], ["Mg", "1e", 0.5, 0.5, 0], ["Ir", "1g", 0.5, 0, 0.5], ["O", "2m", 0.2667, 0, 0.7565], ["O", "2n", 0.2732, 0.5, 0.2737]], "relaxed_in": "r²SCAN", "starting_structure": "a calculated one, made by putting other elements into a structure from the Materials Project or the Crystallography Open Database and relaxing it with the learned potential PET-OMat"}, "ground_state": {"method": "r²SCAN", "program": "dft", "energy_above_hull_meV_per_atom": 37, "magnetic_order": "ferromagnetic", "kind_of_order_is_decided_in_this_method": false}, "notes_on_the_results": {"notes": ["An oxide or a halide without a gap is often a false metal, whose couplings can be far from the real crystal's.", "In this calculation it is a metal. The moment on O1 (0.11 μB) counts as induced, and not as a spin. Induced moments are by Hirshfeld's partitioning.", "All of one atom's couplings add up to: Ir +42.9 meV. The model fades them out between 12 and 24 Å, and each sum is of the faded ones, though the chief couplings are given whole.", "In the model this order is stable against every small turn, so no spiral, canting or other order lies lower.", "Moments this small change their size as they turn, which the model leaves out, so the temperatures may be wrong by a factor of two or more.", "The magnons are from linear spin-wave theory without anisotropy. Their stiffness is the geometric mean of three principal values that run from 64 to 190 meV Å². The higher magnons would be broadened by the electrons' spin flips. The model holds these small moments at a fixed size, so its magnons may be far off.", "The response is on a k-mesh of 1,200 points, with a smearing of 0.1 eV.", "A metal's distant couplings converge slowly. In our test on 142 metals of up to 16 atoms, by the force theorem, a k-mesh 1.5 times as fine, with the couplings faded out by 36 Å, changed the mean-field temperature by a median 1%. It changed those stiffnesses and magnon speeds that we would give as values by a median 3%, and one in ten by over 14%, and it reversed the order's stability against small turns in 9 of the metals.", "The remaining notes are on the crystal's structure and ground state.", "The magnetic order is undecided, since the lowest states are too close to rank with confidence."]}, "run_times": {"this_property": ["r²SCAN single point (8 atoms, 210 k-points, spin-polarised, light settings): 16 s on 4 vCPUs (Intel Xeon).", "r²SCAN single point with exchange couplings (8 atoms, 1,200 k-points, spin-polarised): 9.5 min on 4 vCPUs (Intel Xeon).", "UppASD, classical Heisenberg Monte Carlo temperature scan with the model's ground state and spin waves (1 spin and 384 couplings per cell, supercells of some thousands of spins): 5.7 min on 2 vCPUs (AMD EPYC).", "Together these used 50 vCPU-minutes."]}}